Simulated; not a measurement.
{"formula": "MnZn7", "space_group": "Fm-3m", "property": "magnetic ground state among collinear orders", "method": {"name": "r²SCAN", "program": "dft", "known_error": "On metals of V to Ni other than oxides and halides in our tests, it told rightly whether a magnet has a net moment or is an antiferromagnet in 82 of 96, made strong magnets' net moments 14% too large on average, and gave moments to 13 of 22 that have no magnetic order. Its competing phases and elements may have used any of our builds. Put on one zero, their energies agreed within 0.13 meV per atom in nine of ten, but about one magnetic run in fifty ended in another state."}, "notes": ["The moments are spins alone, and a site's is that within a sphere whose radius is about 0.4 of its atom's shortest bond.", "A label such as Zn2 counts that element's sites, in the structure's order.", "Plain r²SCAN's moments in the antiferromagnetic metals that we tested were about right where the measured ones are large, but 1 to 2 μB too high where those are about 2 μB or less. Plain r²SCAN also gives moments, small or large, to many metals that have no magnetic order."], "caution": "Some of these results are doubtful; see the notes after them.", "values": {"magnetic_order": "antiferromagnetic", "kind_of_order_is_decided_in_this_method": true, "net_moment_μB_per_formula_unit": 0.0, "site_moments_μB": {"Mn": [3.4, -3.4], "Zn2": [0.05, -0.05, 0.0]}, "list_of_orders": [{"order": "spins opposed in 7/12 of the Mn–Mn pairs at 5.40 Å", "energy_meV_per_magnetic_atom": -38}, {"order": "spins opposed in 2/3 of the Mn–Mn pairs at 5.40 Å", "energy_meV_per_magnetic_atom": -38}, {"order": "the ground state's order (spins opposed in half of the Mn–Mn pairs at 5.40 Å)", "energy_meV_per_magnetic_atom": -37}, {"order": "parallel spins", "energy_meV_per_magnetic_atom": 0}]}, "structure": {"cell": {"a": 7.64}, "sites": [["Mn", "4a", 0, 0, 0], ["Zn", "4b", 0.5, 0.5, 0.5], ["Zn", "24d", 0, 0.25, 0.25]], "relaxed_in": "r²SCAN", "starting_structure": "a calculated one from the Alexandria database"}, "ground_state": {"method": "r²SCAN", "program": "dft", "energy_above_hull_meV_per_atom": 12}, "notes_on_the_results": {"notes": ["By their coarse meshes of k-points, the list's energies can be several meV off.", "Spins are opposed in half of the Mn–Mn pairs at 5.40 Å and in all at 7.64 Å. The spins form alternating (111) layers, 4.4 Å apart.", "This is the lowest state found from four collinear starts. The list's distances and energies, per Mn, are from rougher runs with fewer k-points, on the structure relaxed from parallel spins. With the two compared states relaxed and with the full k-points, this state lies 84 meV per Mn below parallel spins. The order that is lowest in the list has no final run to set against this one, so the pattern of the opposed spins is in doubt.", "By our own fit to the orders' energies, the Mn–Mn pairs at 5.40 Å favour opposed spins, yet this order has half of them parallel. So a non-collinear order, which this search leaves out, may be lower.", "In its magnetic order, a distortion strains the crystal by up to 0.9%, which is averaged out in the structure that is given."]}}